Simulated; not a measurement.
{"property": "capture of carriers at a defect's level", "host": "wurtzite AlN", "formula": "AlN", "space_group": "P6_3mc", "defect": "O on a site of N next to O on a site of N", "symbol": "O_N–O_N", "level": "(+1/0)", "method": "Every value is calculated by DFT, and not measured, in our plane-wave PAW DFT code. Each is under its method's name: the screened hybrid HSE06; DD-r²SCAN, which is r²SCAN with a share of 1/ε∞ = 0.236 of unscreened exact exchange; the middle-range hybrid HISS; or plain r²SCAN, whose gap is too narrow. The cell has 160 sites, on r²SCAN's lattice, with one mean-value k-point and smooth cutoffs centred on 510 eV (HSE06 and HISS) and 540 eV (DD-r²SCAN and r²SCAN). Each charge's start came from a search of many sites, shapes and spins in r²SCAN and HSE06, on an earlier build. HSE06 relaxed those starts. To find two states that a downhill path joins, one charge's structure is then given the other charge and relaxed. Each method relaxed both states at those spins, and followed each along the line through the minima, with closed shells kept unpolarised. Lower electronic states were searched for at both minima's structures, and not at the other points. The points take a looser SCF tolerance than the default, which moved a test's energy by under 0.2 meV. Where the carrier leaves its orbital on the defect, the difference of the two curves is extended as a straight line. Levels have Kumagai and Oba's correction (Phys. Rev. B 89, 195205), and count from that method's own band edges. The ions beyond the cell are added, as a second vibration that a point charge displaces, to the relaxation energies, Huang–Rhys factors, light, barriers and cross-sections. Cross-sections follow Alkauskas, Yan and Van de Walle (Phys. Rev. B 90, 075202), on each method's anharmonic curves. All take HSE06's electron–phonon coupling with the bands within 26 meV of the edge, uncorrected for the cell's charge, and a point charge's Sommerfeld factor at HSE06's harmonic mean mass. That analysis is by our own code. There is no spin–orbit coupling, dispersion term, vibrational entropy or narrowing of the gap by vibrations.", "lab_check": {"result": "This kind missed most of the marks that were set before it was compared with measurements. Only its levels passed. The figures are HSE06's, mostly for Si, Ge and GaN, and no gate oxide or silicon nitride was checked.", "levels": "Passed in HSE06 and DD-r²SCAN, and missed in the other two. 55 of 57 were found, and missed by 0.13 eV on average (10% of the gap), and by up to 0.67. DD-r²SCAN's missed by 0.13, HISS's by 0.18 and r²SCAN's by 0.28. Differences within a host missed by 0.14 eV, which is 90% of their mean size, though those over 0.2 eV had the right sign in 93% of pairs. The only three in oxides (Ga₂O₃ and ZnO) were all about 0.4 eV too shallow (34 to 71% of their depth). HSE06's gaps of GaN and AlN are 8% too narrow, and the other hybrids' 5 to 16% too wide. Oxides' gaps may be further off.", "relaxation_energies": "Missed. 20 were too large by 0.17 eV on average (53% of the measured mean), as an offset and not a factor, and the other hybrids' were larger still. In GaN about 0.07 eV of that comes from how the measured ones are defined. Changes within a host were good to 28%, and those over 0.1 eV had the right sign in 96% of pairs. Ten phonon energies were 37% too low, largely as they leave out the ions beyond the cell.", "light": "Missed. All 16 energies were too low, by 0.45 eV on average (17%; DD-r²SCAN's missed by 12% and HISS's by 11%) and by up to 1.3 in ZnO, though changes over 0.2 eV within a host all had the right sign. Ten widths in GaN were within 11% on average, but their order was unreliable.", "cross_sections": "Missed badly. 30 of 44 got a value. The 16 that release under three times their relaxation energy were off by a median factor of 10, and by up to 10⁵. The other 14 were off by a median factor of about 6,000, and by up to 10¹⁰ or more, nearly all too low, as were all 7 at attractive centres.", "barriers": "Missed. The cross-sections' own had a value for only 11, which missed by 0.02 eV on average, or as much as their size. Of the 16 classical barriers on the curves, 8 were under 0.1 eV, and the rest were 0.12 to 2.3 eV. So a high barrier or a small cross-section here doesn't show that the real capture is slow."}, "known_error": "A random sample, of 69 levels of 25 defects, was repeated in HSE06 in a cell about twice as large, at one k-point. In gaps over 2 eV the levels moved by 0.3% of the gap on average, the relaxation energies by 1.5% of their mean and the barriers by 5% of theirs. In narrower gaps those were 1.3%, 7% and 27%, the last mostly in a few cases. Cross-sections typically moved under twofold, but at worst by over 10⁵ (in Ge). By the later, fuller set of those repeats, about one in nine distances between the minima, and one in seven Huang–Rhys factors, moved by 10% or more. Searching 26 crossings in all coordinates changed their barriers by about 20% of their mean, and lowered 5 by over 0.1 eV. In a small cell, VASP's HSE06 repeated 172 sums of the two relaxation energies to 0.3% of their mean in the wider gaps, and to 0.5% in the narrower. In one more it ended in another electronic state, and was 55% higher. A barrier that rests on an extended curve is rough. Searching 61 defects again, with three times the random moves, found a lower state at 7 of their 183 stable charges (4%).", "definitions": "Q is the mass-weighted distance along the straight line from the higher charge's minimum (x = 0) to the lower's (x = 1). A charge's relaxation energy is its energy at the other's structure above its own minimum. Its phonon energy is from the cell's curvature along Q about that minimum, and its Huang–Rhys factor counts the phonons in its relaxation. A barrier on the curves is the least classical energy at which the two states meet, with the carrier at its band's edge. Tunnelling or a crossing off the line can make a real activation energy far lower, and a repulsive centre's field adds to it. Marcus's is (released − λ)²/4λ, for the mean relaxation energy λ, where the two are within twofold. A capture is inverted if it releases more than the final charge's relaxation energy. Light's energies are vertical ones, between the level and that band's edge. They're given where they lie in the gap and both charges keep the carrier on the defect, and don't show that it glows. A width is at half height, for a Gaussian. It takes one vibration along the line for all those in the cell, and so is narrower than they would give wherever soft and stiff ones both take part. A cross-section is for direct capture by many phonons alone, into one final structure, and is the coefficient over √(3kT/m), with the density-of-states mass. It leaves out capture through excited or hydrogen-like states, other vibrations, Auger capture and light, so a real one can be far larger. The carrier is taken to be in its band, though many oxides trap holes by themselves. A host's atom between the sites, with an empty site beside it, has sometimes just swung aside by about 1 Å, with its bonds whole. A small v is a vacancy.", "notes_with_values_in_HSE06_unless_they_name_another_method": ["Some of these results are doubtful; see the notes after them."], "band_gap_eV": {"HSE06": 5.59, "DD-r²SCAN": 6.65, "HISS": 6.62, "r²SCAN": 4.91}, "level_above_valence_band_eV": {"HSE06": 4.29, "DD-r²SCAN": 4.97, "HISS": 4.92, "r²SCAN": 3.84}, "distance_between_the_minima_u½Å": {"HSE06": 1.72, "DD-r²SCAN": 1.69, "HISS": 1.72, "r²SCAN": 1.7}, "longest_move_of_an_atom_Å": {"HSE06": 0.17, "DD-r²SCAN": 0.16, "HISS": 0.17, "r²SCAN": 0.16}, "part_of_each_relaxation_energy_from_ions_beyond_the_cell_eV": 0.2, "states": [{"charge": 1, "net_spin_μB": 1, "structure_in_HSE06": "Those two atoms are 3.43 Å apart.", "relaxation_energy_eV": {"HSE06": 1.36, "DD-r²SCAN": 1.43, "HISS": 1.5, "r²SCAN": 1.35}, "phonon_energy_meV": {"HSE06": 54, "DD-r²SCAN": 58, "HISS": 59, "r²SCAN": 55}, "Huang_Rhys_factor": {"HSE06": 23.0, "DD-r²SCAN": 23.0, "HISS": 24.0, "r²SCAN": 23.0}}, {"charge": 0, "net_spin_μB": 0, "structure_in_HSE06": "One O lies 0.36 Å from a 4-fold site of N, with 4 Al at 1.79 to 2.11 Å. One O lies 0.35 Å from a 4-fold site of N, with 4 Al at 1.79 to 2.09 Å. Those two atoms are 3.74 Å apart.", "relaxation_energy_eV": {"HSE06": 1.13, "DD-r²SCAN": 1.22, "HISS": 1.31, "r²SCAN": 1.08}, "phonon_energy_meV": {"HSE06": 58, "DD-r²SCAN": 61, "HISS": 62, "r²SCAN": 58}, "Huang_Rhys_factor": {"HSE06": 18.0, "DD-r²SCAN": 19.0, "HISS": 20.0, "r²SCAN": 17.0}}], "electron_capture": {"reaction": "O_N–O_N(+1) + e⁻ → O_N–O_N(0)", "centre": "attractive", "energy_released_eV": {"HSE06": 1.3, "DD-r²SCAN": 1.68, "HISS": 1.7, "r²SCAN": 1.06}, "barrier_on_the_curves_eV": {"HSE06": 0.01, "DD-r²SCAN": 0.07, "HISS": 0.05, "r²SCAN": 0.0}, "Marcus's_barrier_eV": {"HSE06": 0.0, "DD-r²SCAN": 0.02, "HISS": 0.02, "r²SCAN": 0.01}, "emitted_light_eV": {"HSE06": 0.17, "DD-r²SCAN": 0.46, "HISS": 0.39}, "absorbed_light_that_frees_the_carrier_eV": {"HSE06": 2.66, "DD-r²SCAN": 3.11, "HISS": 3.2, "r²SCAN": 2.41}, "doubts_on_the_cross_section": "A value over 1.4e-13 cm² passes what s-wave scattering allows at 300 K, so it only shows that the capture is very fast.", "direct_multiphonon_cross_section_at_300_K_cm²": {"HSE06": 2.1e-12, "DD-r²SCAN": 6.1e-13, "HISS": 9.5e-13, "r²SCAN": 2.4e-12}, "its_range_among_the_hybrids_in_decades": 0.5, "in_HSE06": {"coupling_eV_per_u½Å": 0.25, "coupling_taken_at": "O_N–O_N(0)", "Sommerfeld_factor_at_300_K": 11.0, "coefficient_at_300_K_cm³_per_s": 4.5e-05, "cross_section_cm²": {"150 K": 4.2e-12, "450 K": 1.4e-12}, "its_activation_energy_near_300_K_eV": -0.03}}, "hole_capture": {"reaction": "O_N–O_N(0) + h⁺ → O_N–O_N(+1)", "centre": "neutral", "energy_released_eV": {"HSE06": 4.29, "DD-r²SCAN": 4.97, "HISS": 4.92, "r²SCAN": 3.84}, "barrier_on_the_curves_eV": {"DD-r²SCAN": "over 2.5"}, "Marcus's_barrier_eV": {"HSE06": 1.87, "DD-r²SCAN": 2.5, "HISS": 2.2, "r²SCAN": 1.42}, "emitted_light_eV": {"HSE06": 2.93, "DD-r²SCAN": 3.53, "HISS": 3.42, "r²SCAN": 2.49}, "its_width_at_0_K_eV": {"HSE06": 0.71, "DD-r²SCAN": 0.74, "HISS": 0.76, "r²SCAN": 0.72}, "absorbed_light_that_frees_the_carrier_eV": {"HSE06": 5.42, "DD-r²SCAN": 6.19, "HISS": 6.23}, "doubts_on_the_cross_section": "In HSE06 the capture releases over three times its relaxation energy, where one vibration gives far too little, and other routes usually take over.", "direct_multiphonon_cross_section_at_300_K_cm²": {"HSE06": "under 1e-24", "DD-r²SCAN": "under 1e-24", "HISS": "under 1e-24", "r²SCAN": 1e-24}, "in_HSE06": {"coupling_eV_per_u½Å": 0.021, "coupling_taken_at": "O_N–O_N(0)", "Sommerfeld_factor_at_300_K": 1.0}}, "agreement_between_methods": {"the_level_lies": {"in the gap's upper half": "HSE06, DD-r²SCAN, HISS and r²SCAN"}, "the_lower_barrier_on_the_curves_is": {"the electron's": "HSE06, DD-r²SCAN, HISS and r²SCAN"}, "the_electron's_capture_is": {"inverted": "HSE06, DD-r²SCAN and HISS", "not inverted": "r²SCAN"}, "the_hole's_capture_is": {"inverted": "HSE06, DD-r²SCAN, HISS and r²SCAN"}, "range_of_λ_among_the_hybrids_as_percent_of_its_mean": 12}, "atoms_in_HSE06": {"orbital_that_takes_the_carrier": "By Löwdin's projections at x = 0.5 and one k-point, which can make like atoms differ, it has 26% on Al7 (mostly p), 12% on Al6 (mostly p), 11% on Al5 (mostly p), 8% on O1 (mostly p), 8% on O2 (mostly p) and 8% on N4 (mostly p), and 4% on the half of the atoms that is furthest from the defect.", "bonds_and_near_distances_that_change_most_Å_from_+1_to_0": ["Al7–O1 1.999 → 2.110", "Al7–O2 1.994 → 2.091", "N2–Al5 1.911 → 2.002", "Al6–N1 1.909 → 1.994", "N3–Al7 1.912 → 1.991", "Al2–O1 1.865 → 1.789"], "columns": "atom | place at x = 0, in Å from the defect's middle | move to x = 1, in Å | moments at x = 0 and 1, in μB | Bader charges likewise", "nearest_atoms": ["Al1 | -2.37 2.33 0.69 | -0.03 0.03 0.00 | 0.01 0.00 | 2.50 2.50", "Al2 | 0.83 -3.22 0.68 | 0.01 -0.05 0.00 | 0.01 0.00 | 2.50 2.50", "Al3 | -0.75 1.40 -1.91 | -0.01 0.00 0.02 | 0.01 0.00 | 2.50 2.50", "Al4 | 0.83 -1.35 -1.91 | 0.00 -0.01 0.03 | 0.01 0.00 | 2.50 2.50", "Al5 | 2.33 -0.36 0.69 | -0.12 0.05 -0.02 | 0.11 0.00 | 2.46 2.44", "Al6 | 0.85 2.19 0.69 | -0.01 -0.13 -0.02 | 0.11 0.00 | 2.46 2.44", "Al7 | -0.63 -0.36 0.72 | 0.10 0.06 0.00 | 0.22 0.00 | 2.08 1.29", "N1 | 0.81 4.01 0.10 | 0.00 -0.03 0.01 | 0.00 0.00 | -2.47 -2.47", "N3 | -2.20 -1.27 0.10 | 0.03 0.02 0.01 | 0.00 0.00 | -2.47 -2.47", "N4 | 2.42 1.40 0.05 | 0.09 0.05 -0.01 | 0.07 0.00 | -2.54 -2.53"]}, "curves_in_HSE06": {"columns": "x | Q in u½Å | the cell's energy in eV above its own minimum, of O_N–O_N(+1) | of O_N–O_N(0). Brackets mark a point that the curve leaves out, as one charge's electrons are changing their state there or before it, and a dash one that wasn't obtained.", "points": ["-2.52 | -4.34 | 3.663 | –", "-1.46 | -2.51 | 1.190 | (2.684)", "-0.80 | -1.37 | 0.527 | (2.004)", "-0.36 | -0.61 | 0.124 | 1.456", "0.00 | 0.00 | 0.000 | 0.929", "0.25 | 0.43 | 0.068 | 0.570", "0.50 | 0.86 | 0.280 | 0.271", "0.75 | 1.29 | 0.644 | 0.072", "1.00 | 1.72 | 1.162 | 0.000", "1.35 | 2.33 | 2.165 | 0.157", "1.69 | 2.90 | 3.388 | 0.613", "2.02 | 3.48 | 4.907 | 1.410", "2.38 | 4.09 | 6.742 | 2.609"]}, "host_crystal": {"primitive_cell_Å": ["3.1071 0.0000 0.0000", "-1.5536 2.6908 0.0000", "0.0000 0.0000 4.9789"], "supercell_matrix": [[-4, 0, 0], [1, -2, 2], [2, 5, 0]], "nearest_image_Å": 12.4, "means_over_directions_in_r²SCAN": {"optical_permittivity": 4.24, "static_permittivity": 8.23, "mean_longitudinal_optical_phonon_meV": 113}, "masses_of_one_band_and_valley_in_HSE06": {"electron": {"density_of_states": 0.3, "harmonic_mean": 0.3}, "hole": {"density_of_states": 1.6, "harmonic_mean": 0.64}}}, "notes_on_the_results": {"notes_with_values_in_HSE06_unless_they_name_another_method": ["O_N–O_N(+1) is never the lowest charge (a negative U), by at least 0.12 eV: +2 and 0 are equal at 4.26 eV from the valence band's edge.", "This O_N–O_N(0) lies 0.16 eV above the lowest that was found at that charge, and so is metastable. The level between the two charges' lowest states is at 4.14 eV from the valence band's edge."]}, "run_times": ["HSE06 relaxation and search for lower electronic states in our DFT code, 4 runs (160 atoms): 19 to 32 s each on one H100.", "HSE06 in our DFT code: both charges' relaxations, the points of both curves, and the searches for lower electronic states (160 atoms): 133 s on one H100.", "HSE06 relaxation of the perfect supercell, and band edges in the primitive cell, in our DFT code (160 atoms): 10 s on one H200.", "HSE06 electron–phonon couplings with the band edges in our DFT code (160 atoms): 95 s on one H100.", "DD-r²SCAN in our DFT code: both charges' relaxations, the points of both curves, and the searches for lower electronic states (160 atoms): 205 s on one H100.", "DD-r²SCAN relaxation of the perfect supercell, and band edges in the primitive cell, in our DFT code (160 atoms): 15 s on one H200.", "HISS in our DFT code: both charges' relaxations, the points of both curves, and the searches for lower electronic states (160 atoms): 170 s on one H100.", "HISS relaxation of the perfect supercell, and band edges in the primitive cell, in our DFT code (160 atoms): 26 s on one H200.", "r²SCAN in our DFT code: both charges' relaxations, the points of both curves, and the searches for lower electronic states (160 atoms): 495 s on 32 vCPUs (Intel Xeon 6975P-C).", "r²SCAN relaxation of the perfect supercell, and band edges in the primitive cell, in our DFT code (160 atoms): 20 s on one H200."]}